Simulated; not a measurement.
{"fragment": "Ir(CH2CHCH2)", "formula": "IrC3H5", "face": "Ir(100)", "about": "Part of a network of reactions for the thermal atomic layer deposition of Ir on itself. The slab was cut from the crystal at rev-vdW-DF2's lattice (a = 3.859 Å), and is 7.7 Å thick, with its lowest 60% of atoms held. In rev-vdW-DF2 its surface energy is 22% above that of the lowest face that was tried, (111). In rev-vdW-DF2's tests of this slab with Cl, CO and an adatom, a finer k-mesh than the energies' moved an energy of adsorption by up to 0.009 eV (0.5%), a wider cell (where the site was the same) by 0.02 eV (0.9%), and more held layers by 0.06 eV (3.3%), where the percentages are of those energies' mean size. This face is as it was cut. A real clean Ir(100) takes on a denser, nearly hexagonal top layer, which many adsorbates undo, and which wasn't calculated.", "method": "Plane-wave PAW DFT. rev-vdW-DF2 made the structures and vibrations, from starts that learned potentials proposed, and r²SCAN+rVV10, optB88-vdW and RPBE are single points on those structures. optB88-vdW is close kin to rev-vdW-DF2, so their agreement shows little, and RPBE has no dispersion, so it binds large fragments too weakly. A star marks what is adsorbed. Each fragment is alone in its cell on a clean face, where a film that grows is crowded and rough. Energies are electronic, with no zero-point energy unless they say so. The slab is Ir80, with its lowest 48 atoms held, in a cell of 1.19 nm² by 25 Å, with a dipole correction. Its k-mesh is 2×2 shifted for structures and 3×3 shifted for energies, which are extrapolated from a Gaussian smearing of 0.2 eV. Each energy had a search for lower electronic states. rev-vdW-DF2's also tested for a magnet, and the other methods have spin only where it found one. Free molecules and solids were relaxed in rev-vdW-DF2 too, in cells and meshes of their own, and each method has one cutoff for them and the slab. Atoms count as bonded within 1.22 times the sum of their covalent radii plus 0.1 Å, and hollows of different stacking aren't told apart. Wavenumbers are with the slab held still, so by the reduced mass the stretch of a bond to one of its atoms is too low, by up to about half where that atom is much the lighter.", "search": "The learned potential PET-MAD relaxed 112 starts, which were made by docking it at random sites. It then tried 64 changes to the lowest. Another learned potential relaxed 144 more starts. DFT relaxed 5 of the proposed structures.", "known_errors": ["Against 9 binding energies of H, O and small molecules on Ru, Rh and Ir, derived from measurements, the mean absolute error was 0.33 eV (29% of the mean size) in rev-vdW-DF2, 0.49 (43%) in r²SCAN+rVV10, 0.33 (29%) in optB88-vdW and 0.29 (25%) in RPBE. In rev-vdW-DF2, all of them were too strong. RPBE's error is mostly that of NH₃ and two alkanes, which it binds too weakly or not at all. In rev-vdW-DF2, 7 differences between them of over 0.2 eV (0.61 on average) were 25% off, and 100% had the right sign. So rev-vdW-DF2 missed our pass mark (0.2 eV and 25%, with differences under 50% off and 85% right in sign). Trends between faces are barely tested. No measured case had a halogen, a precursor or a large ligand, or was on Mo or a compound.", "In all 26 whole reactions that were checked against tabulated enthalpies (of metal halides, carbonyls and RuO₄), all four methods put the way from the gaseous precursor to the film too far uphill, by a mean 1.6 to 1.9 eV a molecule (47% to 57% of the mean size). Their spread doesn't show this error, and how it's shared among the steps is unknown.", "A random 75 early fragments were searched again, about three times as hard and from another seed. In rev-vdW-DF2 that found a state over 0.1 eV lower (3% of a mean formation energy) in 6 of them, by at most 0.8 eV. The larger ones among them had had about 50 to 65 starts on PET-MAD, where later ones have 112."], "first_starts_that_became_something_else_on_PET-MAD": {"Ir* + CH2CHCH2*": 3, "Ir(CH2CCH2)* + H*": 2, "IrH(CH2CHCH)*": 2, "Ir(CH2CHCH)* + H*": 2, "others": 1}, "formation_energy_eV": {"reaction": "Ir(solid) + 3 CH4(g) → Ir(CH2CHCH2)* + 3.5 H2(g)", "rev-vdW-DF2": 2.1, "r²SCAN+rVV10": 2.22, "optB88-vdW": 2.05, "RPBE": 3.14, "range": "1.09 eV, 46% of their mean size (0.17 eV without RPBE)", "signs": "agree"}, "in_rev-vdW-DF2": {"bonded": "Ir to 4 Ir; C to 1 Ir (×2)", "bonds_to_the_slab_Å": {"Ir1–Ir(s)": [2.49, 2.5, 2.54, 2.66], "C2–Ir(s)": [2.14], "C5–Ir(s)": [2.24]}, "own_bonds_Å": {"C2–H3": 1.1, "C2–H4": 1.1, "C2–C5": 1.49, "C5–H6": 1.1, "Ir1–C7": 2.06, "C5–C7": 1.49, "C7–H8": 1.1, "C7–H9": 1.1}, "bader_charge_e": -0.07, "bader_charges_e": {"Ir1": 0.08, "C2": -0.11, "H3": 0.04, "H4": 0.03, "C5": -0.07, "H6": 0.04, "C7": -0.16, "H8": 0.04, "H9": 0.04}, "work_function_eV": {"clean": 5.81, "with_it": 5.05}, "d_band_centre_of_the_bonded_atoms_when_clean_eV": -2.02, "largest_move_of_a_slab_atom_Å": 0.27, "wavenumbers_cm-1": "90 99 123 128 148 189 336 403 501 561 616 668 850 908 957 991 1024 1085 1149 1286 1363 1378 2917 2938 2963 2988 3007", "poses_and_their_eV_above_it_on_the_structures_mesh": [["Ir to 4 Ir; C to 1 Ir (×2)", 0.0], ["Ir to 4 Ir", 0.04], ["Ir to 4 Ir; C to 1 Ir", 0.06], ["Ir to 4 Ir", 0.06]], "structure_Å": "Ir1 0.00 0.00 1.67; C2 -3.55 -1.32 2.14; H3 -4.23 -2.07 2.57; H4 -3.78 -0.31 2.51; C5 -2.11 -1.68 2.30; H6 -1.94 -2.76 2.44; C7 -1.20 -0.83 3.12; H8 -1.71 0.00 3.65; H9 -0.55 -1.40 3.80; Ir(s) -1.37 -1.48 0.20; Ir(s) -1.24 1.45 0.07; Ir(s) 1.49 -1.31 0.07; Ir(s) 1.53 1.45 0.05; Ir(s) -4.00 -1.33 0.05"}, "run_times": ["a search for a fragment's poses with the learned potential PET-MAD (89 atoms): 839 s on 16 vCPUs (Intel Xeon).", "relaxations with a learned potential, and not DFT (89 atoms): 20 s on one shared H100.", "rev-vdW-DF2 relaxation of a slab, 6 runs (80 to 89 atoms): 58 to 788 s each on 16 vCPUs (AMD EPYC, Intel Xeon).", "rev-vdW-DF2 single point on a slab, with a search for lower electronic states, 4 runs (80 to 89 atoms): 29 to 641 s each on 16 vCPUs (AMD EPYC).", "r²SCAN+rVV10 single point on a slab, with a search for lower electronic states, 2 runs (80 to 89 atoms): 193 to 279 s each on 16 vCPUs (AMD EPYC).", "optB88-vdW single point on a slab, with a search for lower electronic states, 2 runs (80 to 89 atoms): 49 to 60 s each on 16 vCPUs (AMD EPYC).", "RPBE single point on a slab, with a search for lower electronic states, 2 runs (80 to 89 atoms): 56 to 130 s each on 16 vCPUs (AMD EPYC, Intel Xeon).", "rev-vdW-DF2 force constants of an adsorbate by finite differences in the DFT code, 2 runs (89 atoms): 902 to 1,063 s each on 16 vCPUs (AMD EPYC, Intel Xeon)."]}